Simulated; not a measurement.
{"material": "amorphous Zr₁O₁.₄₅N₀.₃₆ on GaN", "family": "amorphous insulators on GaN and silicon carbide", "design": {"channel": "GaN", "host": "Zr", "guest": "Zr", "share": 0.4, "nitrogen": 0.2}, "what": "band alignment of amorphous Zr₁O₁.₄₅N₀.₃₆ on GaN(0001)", "method": "The line-up is the mean of 10 stacks in r²SCAN, and the insulator's edges are the median of 6 vibrating cells in dielectric-dependent PBE0. All were quenched with the learned potential PET-MAD. The channel's edges are HSE06's, with spin–orbit coupling. The code is our DFT code, but for the channel's lattice and spin–orbit shift and the permittivity, which are VASP's. The interfaces are abrupt, with no interlayer. A stack has a gap if r²SCAN gives it over 0.3 eV at its one k-point. The others are averaged in, and the barriers are unsound if they are the majority. The optical permittivity is from r²SCAN in VASP.", "check_against_measurements": {"summary": "Barriers for holes were compared with 18 photoemission values from three groups, mostly of simple oxides on GaN. A change of insulator within one group's values was 0.63 eV off, against 1.03 eV for predicting no change, but among the metal oxides alone it was hardly better than predicting no change. Barriers for electrons failed the same check (1.6 eV off, no better than no change), and oxynitrides, the interface's own dipole and the other properties are unchecked.", "properties": {"barrier for holes": {"bar": "missed, with an error in a change of 0.63 eV, where 0.5 was allowed and predicting no change gives 1.03", "least_change_taken_as_resolved": "0.65 eV"}}, "failed": {"barrier for electrons": "an error in a change of 1.63 eV, against a bar of 0.50 and 1.60 for predicting no change"}}, "known_limit": "Against 12 measured cases on GaN and SiC, ten of this method's conduction edges were within about 0.8 eV, as often high as low. MgO's was about 3 eV too low, and that of an oxide of Al and Ti 1.5 eV too high. So a change in the barrier for electrons between insulators was no better than predicting none.", "caveats": ["By our own rule, a cell is partly crystallised if its cations' strongest Bragg peak is over half a perfect crystal's. Glassy ones have 0.15 to 0.4 of it, and some lie between.", "The hybrid's gaps of these glasses can miss those of real films by about 2 eV either way. Silica's is 9.9 eV against a measured 8.9 (Afanas'ev and Stesmans, 2000), and MgO's barriers on GaN are 2.3 eV for holes and 0.1 for electrons, against a measured 1.2 and 2.8 (Supardan and colleagues, 2019)."], "against_photoemission": "This very pair wasn't compared. In the check's ZrO₂ on GaN, the insulator's conduction edge over the channel's valence edge is 0.32 eV below one group's measured value, and the barrier for holes is 0.75 eV above one group's measured value. Nitrogen moves the valence edge, and this design may miss by another amount.", "percent_of_stacks_with_a_gap": 100.0, "channel_gap_ev": 3.154, "values": {"electron_barrier_ev": 0.786, "hole_barrier_ev": 0.199, "insulator_gap_ev": 4.139, "density_g_cm3": 5.311, "optical_permittivity": 5.245}, "standard_errors_of_sampling": {"electron_barrier_ev": 0.119, "hole_barrier_ev": 0.139, "insulator_gap_ev": 0.075, "density_g_cm3": 0.037, "optical_permittivity": 0.016}, "partly_crystallised_but_counted_with_the_rest": {"stacks": "2 of 10", "cells_of_the_glass": "0 of 6"}, "definitions": "The barrier for holes is the channel's valence edge less the insulator's, and that for electrons is the insulator's conduction edge less the channel's. By our own rule, the glass's valence edge passes over one filled level for every 20 anions, which in oxides usually puts it 0.2 to 0.7 eV under the highest, and with nitrogen can put it further. Its conduction edge passes over up to as many empty levels that are spread over fewer than ten atoms.", "run_times": ["r²SCAN and HSE06 on the channel's crystal in our DFT code (4 atoms): 11 s on 16 vCPUs (Intel Xeon).", "melt, quench and vibrations of the glass with PET-MAD, 6 runs (101 atoms): 2,112 to 2,162 s each on 4 vCPUs (AMD EPYC).", "r²SCAN relaxation of the glass in our DFT code, 6 runs (101 atoms): 88 to 740 s each on 16 vCPUs (AMD EPYC).", "levels of the glass in our DFT code, once with HSE06 and twice with dielectric-dependent PBE0, 6 runs (101 atoms): 194 to 850 s each on 16 vCPUs (AMD EPYC, Intel Xeon).", "melt and quench of the insulator on the channel with PET-MAD, 10 runs (283 atoms): 1,457 to 4,417 s each on 16 vCPUs (AMD EPYC).", "r²SCAN relaxation of the stack in our DFT code, 10 runs (373 atoms): 389 to 956 s each on 16 vCPUs (AMD EPYC, Intel Xeon)."]}